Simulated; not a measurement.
{"reaction": "GeF2Cl2 → GeF2Cl + Cl", "what": "Loss of Cl from dichlorodifluorogermane as a radical, in the gas", "about": "Each species is calculated as one uncharged molecule in vacuum, in its lowest form found, whatever its form in a real solid, liquid or vapour. Molecules are chosen to fill series, and some have never been made.", "series": ["Loss of Cl from MF2Cl2 as a radical, in the gas", "Loss of X from GeF2X2 as a radical, in the gas", "Loss of Cl from GeCl2Z2 as a radical, in the gas", "Loss of Cl from GeClₙF₄₋ₙ as a radical, in the gas"], "method": {"program": "The DFT code, in Gaussian basis sets, with all electrons and scalar relativity (X2C).", "structures": "Shapes, conformers and spins were searched with the learned potential OrbMol-v2. The lowest few of each spin were then relaxed in PBE0-D3(BJ), which also gave the harmonic vibrations. That used x2c-TZVPPall on C and H, and the energies' basis on other atoms.", "energies": "Single points on those structures, each with a search for lower electronic states, in x2c-TZVPPall (quadruple zeta from K on) with added diffuse functions, and with no counterpoise correction. Open shells are unrestricted, and so is a singlet where that lowers it. Each species has the spin that is lowest in ωB97M-V, which is the main method. ωB97M(2) is a double hybrid.", "CCSD(T)": "On restricted Hartree–Fock orbitals, in x2c-TZVPPall, plus MP2's change on going to x2c-QZVPPall with added diffuse functions. Hf to Hg instead have cc-pwCVTZ-PP and cc-pwCVQZ-PP, with core potentials. The valence is correlated, with any shells just under it, and the rest is frozen. It isn't extrapolated to a complete basis.", "thermal_terms": "An ideal gas at 1 bar, of rigid rotors with PBE0-D3(BJ)'s unscaled harmonic vibrations. The entropy of modes under about 100 cm⁻¹ is damped by Grimme's formula. Only one conformer counts, so entropies and free energies of floppy molecules are rough. All the methods share these terms, and the spin–orbit shift.", "charges_and_bond_orders": "Intrinsic charges and spin populations come from the DFT code's own form of intrinsic atomic orbitals, and bond orders are Wiberg–Mayer indices in similar orbitals.", "spin_orbit_coupling": "Only degenerate radicals' first-order lowering is counted, from their PBE0 orbitals, or for a free atom from the DFT code's built-in PBE atom."}, "check_against_measurements": "On 36 measured main-group bond enthalpies (nearly all to H, halogens or alkyls, and none of them to Ga or In), ωB97M-V is off by a mean of 10 kJ/mol (3.1%), and passes the marks that were set beforehand. Its changes between like molecules are 18% off, and 40 of the 40 clear ones have the right sign. The other methods' mean errors are PBE0-D3(BJ) 4.7% on 39, r²SCAN-D4 5.4% on 39, ωB97M(2) 3.3%, CCSD(T) 3.3% on 38. Cases that the two ωB97M functionals were probably fitted to don't count for those.", "check_of_the_search": "Of 139 random reactions that were searched again, with 2.5 times the effort and other random starts, 0 of 263 species and 2 of 32 saddles came out over 4 kJ/mol lower. The largest fall in a barrier was 41 kJ/mol (13%). The reaction enthalpies moved by a mean of 0.1 kJ/mol (0.04%). That leaves out 1 whose repeat hadn't ended.", "products_less_reactants": {"enthalpy_at_298_K_kJ_per_mol": {"ωB97M-V": 380.9, "PBE0-D3(BJ)": 377.9, "r²SCAN-D4": 376.6, "ωB97M(2)": 387.3, "CCSD(T)": 388.4}, "agreement": "The 5 values agree on its sign. They span 12 kJ/mol, or 3% of ωB97M-V's.", "its_parts_kJ_per_mol": {"ωB97M-V electronic energy": 387.8, "spin–orbit shift": -3.7, "PBE0-D3(BJ) zero-point energy": -5.9, "heating to 298 K": 2.8}, "PBE0-D3(BJ)_entropy_at_298_K_J_per_mol_K": 146, "ωB97M-V_Gibbs_energy_at_1_bar_kJ_per_mol": {"298 K": 337, "500 K": 308, "700 K": 278}, "D3(BJ)_dispersion's_part_of_PBE0's_value_kJ_per_mol": 5.2}, "the_broken_bond_in_PBE0-D3(BJ)": {"ligand": "Cl", "distances_Å": {"Ge–Cl": 2.093}, "bond_order": 0.95, "relaxed_force_constant_N_per_m": 302, "ligand's_intrinsic_charge_e": -0.25, "ligand's_Bader_charge_e": -0.49, "electronic_energy_to_part_the_unrelaxed_fragments_kJ_per_mol": 387, "their_relaxation_afterwards_kJ_per_mol": {"the rest": -4, "the ligand": 0}}, "ceilings_on_the_rate": {"method": "A rough ceiling, as no path was searched: the equilibrium constant, times the rate at which the two products would rejoin if every collision of hard spheres 5 Å across did so, and at most kT/h. A barrier to rejoining, a change of spin or the need to line up makes the real rate lower, perhaps by powers of ten. It's the forward rate alone, in the high-pressure limit, so a small molecule at a reactor's pressure can be far slower, and a surface far faster. The rates aren't checked against measurements, and an error of 10 kJ/mol changes one 8-fold at 300 °C. The methods share their entropies, whose error can be tenfold too, and isn't in the spread.", "200 °C": {"log10_of_the_rate_per_s": {"ωB97M-V": -24.6, "PBE0-D3(BJ)": -24.2, "r²SCAN-D4": -24.1, "ωB97M(2)": -25.3, "CCSD(T)": -25.4}, "spread_across_methods_in_powers_of_ten": 1.3, "in_ωB97M-V": {"set_by": "the products' parting", "ΔH_kJ_per_mol": 381, "log10_of_the_prefactor_of_exp(−ΔH/RT)_per_s": 17.5}}, "300 °C": {"log10_of_the_rate_per_s": {"ωB97M-V": -17.2, "PBE0-D3(BJ)": -17.0, "r²SCAN-D4": -16.9, "ωB97M(2)": -17.8, "CCSD(T)": -17.9}, "spread_across_methods_in_powers_of_ten": 1.1, "in_ωB97M-V": {"set_by": "the products' parting", "ΔH_kJ_per_mol": 381, "log10_of_the_prefactor_of_exp(−ΔH/RT)_per_s": 17.5}}, "400 °C": {"log10_of_the_rate_per_s": {"ωB97M-V": -12.1, "PBE0-D3(BJ)": -11.9, "r²SCAN-D4": -11.8, "ωB97M(2)": -12.6, "CCSD(T)": -12.7}, "spread_across_methods_in_powers_of_ten": 0.9, "in_ωB97M-V": {"set_by": "the products' parting", "ΔH_kJ_per_mol": 381, "log10_of_the_prefactor_of_exp(−ΔH/RT)_per_s": 17.5}}}, "species": [{"species": "GeF2Cl2", "name": "dichlorodifluorogermane", "formula": "Cl2F2Ge", "spin": "singlet", "starts_relaxed": {"by the learned potential": 16, "by DFT, until clearly higher": 3}, "in_PBE0-D3(BJ)": {"bonds_to_the_centre": [{"ligand": "F", "count": 2, "distances_Å": {"Ge–F": 1.7}, "bond_order": 0.68, "relaxed_force_constant_N_per_m": 498, "ligand's_intrinsic_charge_e": -0.52}, {"ligand": "Cl", "count": 2, "distances_Å": {"Ge–Cl": 2.093}, "bond_order": 0.95, "relaxed_force_constant_N_per_m": 302, "ligand's_intrinsic_charge_e": -0.25}], "angles_degrees": {"Cl–Ge–Cl": [113], "Cl–Ge–F": [109], "F–Ge–F": [106]}, "centre's_charge_e": {"intrinsic": 1.54, "Bader": 2.36}, "dipole_moment_D": 1.28, "highest_filled_level_eV": -10.16, "orbital_gap_eV": 7.96, "zero_point_energy_kJ_per_mol": 20.3, "entropy_at_298_K_J_per_mol_K": 341, "strongest_harmonic_infrared_bands_[cm⁻¹,km/mol]": [[239, 57], [436, 19], [484, 111], [740, 88], [759, 90]], "atoms_Å": "Ge 0.000 0.000 0.000; F 1.266 -0.893 -0.700; F 0.569 1.597 0.127; Cl -0.397 -0.747 1.914; Cl -1.662 -0.042 -1.271"}}, {"species": "GeF2Cl", "name": "chlorodifluorogermanium", "formula": "ClF2Ge", "spin": "doublet", "⟨S²⟩_in_ωB97M-V": 0.754, "starts_relaxed": {"by the learned potential": 16, "by DFT, until clearly higher": 3}, "in_PBE0-D3(BJ)": {"bonds_to_the_centre": [{"ligand": "F", "count": 2, "distances_Å": {"Ge–F": 1.722}, "bond_order": 0.73, "relaxed_force_constant_N_per_m": 435, "ligand's_intrinsic_charge_e": -0.52}, {"ligand": "Cl", "count": 1, "distances_Å": {"Ge–Cl": 2.14}, "bond_order": 1.0, "relaxed_force_constant_N_per_m": 235, "ligand's_intrinsic_charge_e": -0.25}], "angles_degrees": {"Cl–Ge–F": [109], "F–Ge–F": [104]}, "centre's_charge_e": {"intrinsic": 1.28, "Bader": 1.86}, "centre's_intrinsic_spin_population": 0.66, "dipole_moment_D": 1.89, "highest_filled_level_eV": -8.31, "orbital_gap_eV": 3.41, "zero_point_energy_kJ_per_mol": 14.4, "entropy_at_298_K_J_per_mol_K": 322, "strongest_harmonic_infrared_bands_[cm⁻¹,km/mol]": [[196, 12], [236, 17], [412, 56], [696, 88], [707, 109]], "atoms_Å": "Ge 0.000 0.000 0.000; F 1.316 -0.859 -0.703; F 0.567 1.620 0.133; Cl -0.341 -0.766 1.969"}}, {"species": "Cl", "name": "chlorine atom", "formula": "Cl", "smiles": "[Cl]", "spin": "doublet", "⟨S²⟩_in_ωB97M-V": 0.752}], "run_times": ["search over shapes, conformers and spins, with the learned potential OrbMol-v2, 2 runs (4 to 5 atoms): 13 to 14 s each on 4 vCPUs (AMD EPYC).", "PBE0-D3(BJ) relaxations and vibrations, in the DFT code, 3 runs (1 to 5 atoms): 5 to 214 s each on 4 vCPUs (AMD EPYC, Intel Xeon).", "single points in four functionals, with PBE0's charges and bond orders, in the DFT code, 3 runs (1 to 5 atoms): 7 to 69 s each on 4 vCPUs (AMD EPYC, Intel Xeon).", "CCSD(T) in a triple-zeta basis, and MP2 in a quadruple-zeta one, in the DFT code, 2 runs (4 to 5 atoms): 28 to 41 s each on 8 vCPUs (AMD EPYC).", "CCSD(T) in a triple-zeta basis, and MP2 in a quadruple-zeta one, in the DFT code (1 atoms): 4 s on 4 vCPUs (AMD EPYC).", "PBE0-D3(BJ) single points of the two unrelaxed fragments, in the DFT code (4 atoms): 5 s on 4 vCPUs (AMD EPYC)."]}